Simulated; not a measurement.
{"formula": "ZnCoAs2O7", "space_group": "P2_1/c", "property": "refractive index and optical absorption", "method": {"name": "r²SCAN+U by independent particles, moved to HSE06's gap, without excitons, local fields, phonons or spin–orbit coupling", "program": "dft", "known_error": "We have no test on magnets, and in our tests on 54 other crystals with direct gaps over 1.2 eV, it missed the refractive index measured below the gap by 3% on average."}, "notes": ["In a magnet one shift for all transitions is crude, and those within an ion's own shell, which colour many such crystals, are missing.", "The onsets share the error of HSE06's gap. In our tests on 44 magnetic insulators of 3d metals, HSE06 missed the measured gap, mostly an edge of absorption, by 0.7 eV on average, and was usually too wide.", "The remaining notes are on the crystal's structure and ground state.", "In our tests on oxides, the gap in r²SCAN with a U missed measured ones by 0.5 eV on average, and was about as often too wide as too narrow.", "r²SCAN+U can choose the wrong magnetic order, or give one to a crystal that really has none."], "values": {"refractive_index_at_long_wavelengths": 1.83, "electronic_permittivity": 3.35, "refractive_index_at_589_nm": 1.86, "refractive_index_at_589_nm_by_polarisation": {"at 44° from c": 1.83, "at 20° from a": 1.87, "along b": 1.88}, "birefringence_at_long_wavelengths": 0.046, "birefringence_at_589_nm": 0.048, "abbe_number": 37, "onset_of_direct_absorption_at_1_per_μm_eV": 4.29, "onset_above_band_gap_eV": 0.78, "onset_of_direct_absorption_at_10_per_μm_eV": 5.42, "direct_absorption_at_589_nm_per_μm": 0, "efficiency_of_an_ideal_solar_cell_0.5_μm_thick_by_direct_absorption_percent": 0.2}, "structure": {"cell": {"a": 7.208, "b": 8.535, "c": 9.576, "beta": 114.49}, "sites": [["Zn", "4e", 0.2312, 0.0676, 0.1157], ["Co", "4e", 0.3047, 0.0568, 0.6706], ["As", "4e", 0.0468, 0.7384, 0.7309], ["As", "4e", 0.48, 0.7314, 0.0366], ["O", "4e", 0.0208, 0.5926, 0.6064], ["O", "4e", 0.0928, 0.59, 0.1723], ["O", "4e", 0.1486, 0.2437, 0.7168], ["O", "4e", 0.2436, 0.6735, 0.9007], ["O", "4e", 0.3615, 0.2418, 0.5518], ["O", "4e", 0.4569, 0.5977, 0.6146], ["O", "4e", 0.4786, 0.0794, 0.3428]], "relaxed_in": "r²SCAN+U (U = 2.3 eV on Co)", "starting_structure": "a calculated one from the Materials Project"}, "ground_state": {"method": "r²SCAN+U", "program": "dft", "energy_above_hull_meV_per_atom": 17, "magnetic_order": "antiferromagnetic"}, "notes_on_the_results": {"notes": ["Every transition is moved up by 0.92 eV, which makes the least direct gap 3.53 eV, as in HSE06. The band gap in HSE06 is 3.51 eV, and without phonons nothing is absorbed between the two.", "The transition across r²SCAN+U's least direct gap, at Γ, is weak: its Kane energy 2|p|²/m is 0.06 eV, as a mean over polarisations. No transition at that point up to 3.0 eV higher has a mean Kane energy of 1 eV.", "Direct absorption that is under 1 per μm, but can still matter in a thick piece, begins at the least direct gap of 3.53 eV.", "Some polarisation reaches 1 per μm at 3.98 eV, and at 4.42 eV all of them do, a spread of 0.44 eV. The first polarisation lies nearly perpendicular to the bc plane and the last along b, 90° apart.", "Up to 11 eV, the mean ε₂, smoothed by 0.1 eV, has a peak of 2.6 at 7.1 eV."]}, "run_times": {"this_property": ["HSE06 single point with band energies (44 atoms, 20 k-points, bands at 7 k-points, spin-polarised): 3.5 min on 32 vCPUs (AMD EPYC).", "r²SCAN+U single point with independent-particle optics (44 atoms, 72 k-points, 36-point k-mesh for the optics, 342 bands, k·p interpolation between the k-points, spin-polarised): 3.8 min on 16 vCPUs (Intel Xeon).", "r²SCAN+U single point with independent-particle optics (44 atoms, 72 k-points, 1 k-point for the optics, 86 empty bands, spin-polarised): 6.8 min on 16 vCPUs (AMD EPYC).", "Together these used 4.6 vCPU-hours."]}}